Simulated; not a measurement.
{"formula": "Ba8SrSb6", "space_group": "R-3", "property": "Bader charges", "method": {"name": "r²SCAN+rVV10, with Bader's analysis of the density", "program": "our DFT code", "known_error": "In our tests on over 100 crystals, our DFT code's and VASP's mean charges of an element differed by 0.01 e in the median, and by about 0.3 e at most, in perchlorates, where our DFT code's match a calculation with all the electrons."}, "notes": ["A Bader charge is not an oxidation state: in a salt it's usually smaller, and in an alloy it also counts how the atoms share the space.", "Our own script averages the atoms' charges, and gives any maximum of the density on a bond between two like atoms of a non-metal or metalloid to those atoms.", "The values leave out spin–orbit coupling."], "caution": "The crystal's structure or ground state is in some doubt; see the notes after the results.", "structure": {"cell": {"a": 10.132, "c": 21.972}, "sites": [["Ba", "6c", 0, 0, 0.3337], ["Ba", "18f", 0.0012, 0.3323, 0.2324], ["Sr", "3a", 0, 0, 0], ["Sb", "18f", 0.0009, 0.3292, 0.0699]], "relaxed_in": "r²SCAN+rVV10", "starting_structure": "a calculated one from the Alexandria database"}, "values": {"mean_charges_e": {"Ba": 1.25, "Sr": 1.41, "Sb": -1.91}, "mean_basin_volumes_Å3": {"Ba": 32.5, "Sr": 24.5, "Sb": 61.1}}, "ground_state": {"method": "r²SCAN+rVV10", "program": "our DFT code", "energy_above_hull_meV_per_atom": 35, "magnetic_order": "none"}, "notes_on_the_results": {"notes": ["The remaining notes are on the crystal's structure and ground state.", "In r²SCAN+rVV10, a gap as narrow as this crystal's is often half the real one, or less."]}, "run_times": {"this_property": ["Our DFT code, r²SCAN+rVV10 single point with Bader charges (15 atoms, 4×4×4 k-mesh): 13 s on 16 vCPUs (AMD EPYC)."]}}